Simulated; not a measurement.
{"material": "amorphous SiO₂/largely crystalline HfO₂ with an oxide layer of Li", "family": "dipole layers between amorphous silica and largely crystalline hafnia", "design": {"dopant": "Li", "codopant": null, "share": 50}, "added_cations_1e14_per_cm2": {"Li": 7.26}, "method": "Learned potentials made this structure. NEP89 quenched the two films, and PET-MAD relaxed them, and then, with every mass set to 25 u, melted the middle of the stack at 5000 K, held it at 3200 K for 4.5 ps, cooled it to 1400 K in 9 ps and then to 100 K, and relaxed it. r²SCAN at 500 eV (PAW, Γ point, dipole correction) then relaxed it for up to 12 steps, towards 0.12 eV/Å. Atoms tagged 0 stayed where the potentials put them, and those tagged 2 moved as one body. The undoped stacks' and crystalline oxides' values were calculated beforehand in the DFT code, with the same PAW files. A threshold shift is the vacuum step of a blank, which is the same stack with a layer of HfO₂, less this stack's.", "check_against_measurements": "This method missed its check: for six elements, differences between mean shifts were 0.32 V off, where 0.25 was allowed and predicting no change gives 0.44. That supports a large change's direction, and not its size. The other quantities are unchecked. No measured shift was compared for Li.", "limits": "There is no silicon channel, gate metal or fixed charge, and the layer was put at the interface by hand. The potentials have no explicit long-range electrostatics. PET-MAD's energies favour large dipoles more than r²SCAN's do, so it probably exaggerates differences between layers. The slab's free faces can set its gap. The melt's height is fixed by an assumed volume for each oxide, which the added thickness mostly repeats.", "note": "This is one small glass. Its step scatters from glass to glass by 0.6 to 1.2 V, depending on the layer, so only the mean of many is a prediction. A state's shares are as the DFT code divides it among the atoms, and another division would give other shares.", "zero_of_the_shifts": "The blank only adds HfO₂ to HfO₂, which should shift nothing, yet its vacuum step lies 0.26 ± 0.05 V from that of the stack with no layer, for an unknown cause. So the zero of these shifts is unsure by about that much, and those from the blank were mostly more negative than the measured ones.", "threshold_shift_of_all_cells_V": {"mean": -0.852, "standard_error": 0.079, "cells": 126, "mean_from_the_stack_with_no_layer": -0.586}, "r2SCAN": {"vacuum_step_hafnia_less_silica_eV": -0.73, "slab_gap_eV": 4.254, "highest_filled_state_shares": {"O": 0.93, "Si": 0.04, "Hf": 0.01, "Li": 0.02}, "lowest_empty_state_shares": {"O": 0.39, "Si": 0.0, "Hf": 0.6, "Li": 0.0}, "threshold_shift_V": -0.965, "largest_force_left_eV_per_angstrom": 0.066, "dopants": {"Li": {"effective_coordination_number": 3.23, "oxygen_bond_angstrom": 1.971, "share_of_its_oxygens_on_Si": 0.5, "share_of_its_oxygens_on_Hf": 0.75}}, "Si_O_Si_bridges": 44, "oxygens_on_one_Si": 8, "O_O_bonds": 0}, "structure_from_the_learned_potentials": {"cell_angstrom": [10.5, 10.5, 28.0], "elements": "O O O O O Si Si O O O O O O O Si O O Si O O O Si Si Si Si O O Si O O O Si O Si O O O O O O O Si O O O Si O Si O O Si Si O O Si O Si O O Si Si O O O Si O Si O O Si O Si O O O O Hf Hf O Hf Hf O O O O O O O O Hf O O Hf Hf O Hf O Hf Hf O O O Hf O Hf Hf O Hf O Hf O O O O Hf O Hf Hf O Hf O Hf O Hf O O O O O O O O O O O O O O O Hf Hf Hf O O Li Li Li Li O O O Li Li O Li Li", "tags": "000100001100000111100001011101001111100100100110101111101101001110011110211212212211111222212122211111211222112122121222111211122212112221212112111111111111", "positions_angstrom": [[8.595, 2.858, 5.469], [7.49, 2.323, 7.779], [4.572, 2.184, 8.064], [4.222, 7.408, 14.282], [8.938, 7.068, 8.721], [7.246, 3.088, 6.37], [4.482, 1.883, 6.474], [7.182, 4.684, 6.653], [6.179, 2.252, 14.912], [4.509, 10.234, 10.388], [0.291, 10.341, 8.134], [3.583, 8.041, 6.017], [9.866, 8.601, 6.428], [5.073, 6.066, 6.581], [10.054, 2.414, 6.071], [10.01, 4.433, 11.73], [1.665, 5.296, 12.793], [3.92, 2.614, 9.479], [2.765, 1.435, 9.516], [5.875, 2.416, 5.79], [7.478, 7.368, 6.619], [3.532, 6.531, 6.621], [8.811, 2.454, 8.701], [4.33, 7.965, 12.735], [6.568, 6.095, 7.156], [8.563, 3.642, 9.752], [1.976, 9.779, 10.627], [5.283, 0.944, 14.484], [2.935, 6.519, 8.142], [3.537, 4.218, 9.824], [10.207, 0.818, 5.733], [3.209, 9.513, 6.605], [5.257, 1.032, 12.825], [9.936, 8.582, 11.859], [0.557, 9.308, 12.75], [1.387, 2.466, 15.019], [9.061, 1.15, 9.621], [2.65, 5.409, 5.808], [6.499, 6.269, 8.777], [5.094, 2.258, 10.591], [4.184, 0.282, 6.229], [2.167, 3.931, 6.349], [1.274, 5.712, 10.141], [8.343, 9.506, 8.246], [10.048, 2.59, 7.681], [7.679, 6.808, 9.731], [3.761, 1.346, 14.808], [9.527, 10.202, 9.143], [7.475, 3.751, 12.355], [0.786, 3.398, 5.645], [2.175, 1.212, 14.506], [1.952, 9.966, 12.25], [9.836, 9.259, 10.403], [3.927, 6.678, 11.894], [0.602, 5.609, 11.647], [2.064, 4.099, 7.983], [3.084, 10.307, 9.573], [3.262, 9.18, 12.792], [1.741, 9.798, 6.009], [8.451, 4.293, 11.255], [8.673, 8.107, 7.451], [3.147, 9.31, 8.207], [7.961, 5.836, 10.948], [5.845, 8.539, 12.594], [7.09, 9.039, 11.684], [3.262, 2.797, 5.944], [2.335, 5.307, 9.054], [7.114, 8.174, 10.344], [6.905, 0.083, 11.206], [5.435, 0.786, 11.243], [8.458, 8.775, 12.547], [0.245, 10.005, 6.544], [4.018, 2.754, 22.464], [5.214, 2.825, 18.864], [2.495, 8.024, 16.779], [1.577, 2.753, 22.525], [9.196, 0.894, 18.389], [2.726, 4.503, 22.099], [9.226, 8.002, 20.51], [1.088, 9.652, 16.986], [0.138, 6.252, 21.0], [9.267, 9.758, 22.461], [5.126, 6.249, 18.852], [2.64, 6.089, 18.419], [10.343, 7.032, 11.825], [2.595, 10.013, 18.288], [2.019, 0.946, 12.865], [9.266, 2.757, 22.463], [6.825, 2.755, 22.518], [2.725, 1.003, 22.098], [6.506, 1.005, 20.7], [7.571, 1.252, 17.253], [7.972, 4.504, 22.092], [3.844, 4.459, 18.413], [1.577, 9.751, 22.523], [0.14, 2.754, 20.994], [9.229, 1.011, 20.507], [3.36, 5.582, 13.829], [3.711, 1.147, 18.476], [7.876, 9.753, 18.744], [4.787, 4.445, 13.3], [0.002, 0.829, 16.927], [2.725, 8.002, 22.1], [5.026, 1.008, 17.052], [1.235, 6.322, 17.004], [5.388, 6.255, 20.99], [6.502, 4.505, 20.701], [7.973, 8.004, 22.092], [7.946, 6.334, 18.363], [6.216, 2.732, 16.864], [3.978, 1.005, 20.513], [7.007, 6.314, 15.147], [6.826, 6.255, 22.516], [4.019, 9.757, 22.47], [8.999, 8.075, 18.326], [3.977, 8.009, 20.513], [3.858, 7.966, 18.338], [7.975, 1.005, 22.09], [1.254, 1.004, 20.709], [0.141, 9.752, 20.994], [10.401, 7.938, 16.712], [9.258, 4.63, 18.308], [2.669, 2.818, 18.084], [5.388, 2.754, 20.991], [5.842, 10.049, 15.093], [10.49, 4.707, 16.74], [7.606, 4.134, 17.237], [1.252, 4.505, 20.713], [1.579, 6.252, 22.531], [4.021, 6.255, 22.467], [10.422, 9.642, 18.844], [6.826, 9.756, 22.518], [5.11, 9.677, 18.866], [10.45, 6.316, 18.835], [9.223, 4.511, 20.508], [3.975, 4.509, 20.51], [9.267, 6.254, 22.472], [9.995, 2.772, 18.834], [1.254, 7.999, 20.712], [6.434, 9.852, 17.24], [5.387, 9.756, 20.995], [6.457, 6.135, 17.002], [1.874, 10.25, 15.236], [6.504, 8.006, 20.701], [4.694, 4.97, 11.394], [5.96, 2.989, 13.048], [0.934, 2.606, 16.87], [3.32, 8.842, 15.226], [7.788, 8.419, 16.662], [5.282, 7.96, 16.919], [2.265, 5.448, 15.516], [8.522, 7.496, 15.247], [0.851, 4.17, 14.864], [5.05, 4.549, 16.785], [5.969, 8.05, 14.916], [6.707, 5.066, 13.738]]}, "structure_after_r2SCAN": {"cell_angstrom": [10.5, 10.5, 28.0], "elements": "O O O O O Si Si O O O O O O O Si O O Si O O O Si Si Si Si O O Si O O O Si O Si O O O O O O O Si O O O Si O Si O O Si Si O O Si O Si O O Si Si O O O Si O Si O O Si O Si O O O O Hf Hf O Hf Hf O O O O O O O O Hf O O Hf Hf O Hf O Hf Hf O O O Hf O Hf Hf O Hf O Hf O O O O Hf O Hf Hf O Hf O Hf O Hf O O O O O O O O O O O O O O O Hf Hf Hf O O Li Li Li Li O O O Li Li O Li Li", "tags": "000100001100000111100001011101001111100100100110101111101101001110011110211212212211111222212122211111211222112122121222111211122212112221212112111111111111", "positions_angstrom": [[8.595, 2.858, 5.469], [7.49, 2.323, 7.779], [4.572, 2.184, 8.064], [4.206, 7.425, 14.241], [8.938, 7.068, 8.721], [7.246, 3.088, 6.37], [4.482, 1.883, 6.474], [7.182, 4.684, 6.653], [6.146, 2.286, 14.851], [4.523, 10.237, 10.356], [0.291, 10.341, 8.134], [3.583, 8.041, 6.017], [9.866, 8.601, 6.428], [5.073, 6.066, 6.581], [10.054, 2.414, 6.071], [9.989, 4.429, 11.723], [1.665, 5.306, 12.742], [3.916, 2.618, 9.477], [2.762, 1.439, 9.51], [5.875, 2.416, 5.79], [7.478, 7.368, 6.619], [3.532, 6.531, 6.621], [8.811, 2.454, 8.701], [4.32, 7.991, 12.703], [6.568, 6.095, 7.156], [8.563, 3.657, 9.728], [1.98, 9.773, 10.608], [5.266, 0.963, 14.445], [2.935, 6.519, 8.142], [3.539, 4.228, 9.815], [10.207, 0.818, 5.733], [3.209, 9.513, 6.605], [5.247, 1.035, 12.785], [9.934, 8.578, 11.85], [0.57, 9.283, 12.734], [1.378, 2.495, 14.976], [9.061, 1.151, 9.617], [2.65, 5.409, 5.808], [6.499, 6.269, 8.777], [5.103, 2.262, 10.568], [4.184, 0.282, 6.229], [2.167, 3.931, 6.349], [1.239, 5.692, 10.109], [8.343, 9.506, 8.246], [10.048, 2.59, 7.681], [7.678, 6.808, 9.731], [3.735, 1.347, 14.737], [9.527, 10.202, 9.143], [7.442, 3.725, 12.309], [0.786, 3.398, 5.645], [2.146, 1.236, 14.448], [1.944, 9.977, 12.227], [9.84, 9.263, 10.398], [3.907, 6.723, 11.838], [0.579, 5.603, 11.621], [2.064, 4.099, 7.983], [3.087, 10.31, 9.565], [3.269, 9.223, 12.776], [1.741, 9.798, 6.009], [8.436, 4.287, 11.238], [8.673, 8.107, 7.451], [3.147, 9.31, 8.207], [7.946, 5.831, 10.942], [5.841, 8.553, 12.566], [7.093, 9.05, 11.672], [3.262, 2.797, 5.944], [2.335, 5.307, 9.054], [7.125, 8.18, 10.333], [6.918, 0.09, 11.182], [5.444, 0.788, 11.214], [8.459, 8.782, 12.535], [0.245, 10.005, 6.544], [3.997, 2.787, 22.383], [5.198, 2.858, 18.778], [2.461, 8.054, 16.72], [1.556, 2.787, 22.444], [9.179, 0.932, 18.309], [2.705, 4.536, 22.018], [9.205, 8.036, 20.429], [1.056, 9.681, 16.913], [0.116, 6.285, 20.919], [9.246, 9.791, 22.38], [5.11, 6.275, 18.77], [2.62, 6.107, 18.337], [10.318, 7.025, 11.795], [2.574, 10.062, 18.193], [1.976, 0.973, 12.806], [9.245, 2.79, 22.382], [6.804, 2.788, 22.437], [2.704, 1.036, 22.017], [6.485, 1.038, 20.619], [7.548, 1.294, 17.198], [7.951, 4.538, 22.011], [3.821, 4.487, 18.332], [1.555, 9.784, 22.442], [0.118, 2.788, 20.914], [9.208, 1.044, 20.426], [3.35, 5.602, 13.781], [3.696, 1.178, 18.396], [7.857, 9.786, 18.68], [4.779, 4.476, 13.238], [-0.038, 0.854, 16.839], [2.704, 8.035, 22.02], [5.009, 1.038, 16.967], [1.204, 6.361, 16.938], [5.366, 6.288, 20.909], [6.48, 4.538, 20.62], [7.952, 8.037, 22.012], [7.93, 6.368, 18.298], [6.194, 2.768, 16.798], [3.957, 1.038, 20.432], [6.988, 6.336, 15.088], [6.804, 6.289, 22.435], [3.998, 9.79, 22.389], [8.977, 8.106, 18.249], [3.956, 8.042, 20.432], [3.84, 7.996, 18.254], [7.954, 1.038, 22.009], [1.233, 1.037, 20.628], [0.12, 9.786, 20.913], [10.362, 7.968, 16.615], [9.24, 4.661, 18.228], [2.655, 2.848, 18.01], [5.367, 2.788, 20.91], [5.852, 10.076, 15.036], [10.453, 4.748, 16.653], [7.582, 4.168, 17.183], [1.231, 4.539, 20.632], [1.557, 6.286, 22.45], [4.0, 6.288, 22.386], [10.406, 9.672, 18.759], [6.805, 9.789, 22.437], [5.087, 9.713, 18.784], [10.434, 6.353, 18.751], [9.202, 4.544, 20.427], [3.953, 4.542, 20.43], [9.246, 6.287, 22.391], [9.991, 2.804, 18.746], [1.233, 8.032, 20.631], [6.424, 9.895, 17.186], [5.366, 9.789, 20.914], [6.435, 6.155, 16.945], [1.834, 10.274, 15.161], [6.482, 8.039, 20.62], [4.695, 5.026, 11.348], [5.909, 2.992, 12.986], [0.886, 2.625, 16.829], [3.272, 8.869, 15.153], [7.75, 8.44, 16.602], [5.245, 7.985, 16.842], [2.252, 5.485, 15.458], [8.507, 7.524, 15.206], [0.846, 4.202, 14.863], [5.026, 4.58, 16.701], [5.95, 8.089, 14.884], [6.682, 5.064, 13.692]]}, "run_times": ["melt and quench of 2 cells with the learned potential PET-MAD, 64 runs (156 atoms): 1,979 to 5,468 s each on 4 vCPUs (AMD EPYC, Intel Xeon).", "r²SCAN relaxation, 126 runs (156 atoms): 79 to 797 s each on 16 vCPUs (AMD EPYC, Intel Xeon).", "HSE06 single point, 4 runs (156 atoms): 360 to 636 s each on 16 vCPUs (AMD EPYC, Intel Xeon)."]}